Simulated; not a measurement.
{"formula": "Mg3FeAl8Si10O36", "space_group": "C2", "property": "band gap and magnetic moments under pressure", "method": {"name": "r²SCAN+U (U = 2.5 eV on Fe), from cells of slightly less and more volume with the shape and atoms relaxed, at 0 K", "program": "dft", "known_error": "In our tests of r²SCAN on nine mostly stiff crystals without moments, the gap's dE/d ln V was on average 1.0 eV from the measured one and its dE/dP 7 meV per GPa, though a soft crystal's error per GPa can be many times that, and those tests say nothing of a magnet's slopes."}, "notes": ["The remaining notes are on the crystal's structure and ground state.", "In our tests on oxides, the gap in r²SCAN with a U missed measured ones by 0.5 eV on average, and was about as often too wide as too narrow.", "r²SCAN+U can choose the wrong magnetic order, or give one to a crystal that really has none."], "caution": "Some of these results are doubtful; see the notes after them.", "values": {"gap_slope_with_pressure_meV_per_GPa": -0.4, "gap_slope_with_log_volume_eV": 0.06, "least_direct_gap_slope_with_log_volume_eV": 0.04, "log_moment_slope_with_log_volume": -0.03, "hydrostatic_bulk_modulus_GPa": 133}, "structure": {"cell": {"a": 9.755, "b": 17.137, "c": 9.352, "beta": 89.9}, "sites": [["Mg", "2a", 0, 0.0002, 0], ["Mg", "2a", 0, 0.3251, 0], ["Mg", "2b", 0, 0.3253, 0.5], ["Fe", "2b", 0, -0.0002, 0.5], ["Al", "4c", 0.1917, 0.2133, 0.7506], ["Al", "4c", 0.1923, 0.1122, 0.2495], ["Al", "4c", 0.247, 0.412, 0.5005], ["Al", "4c", 0.2508, 0.4122, 1.0003], ["Si", "2a", 0, 0.1627, 0], ["Si", "2b", 0, 0.1645, 0.5], ["Si", "4c", 0.0789, 0.4699, 0.7518], ["Si", "4c", 0.0779, 0.8543, 0.2496], ["Si", "4c", 0.236, 0.5274, 0.2486], ["Si", "4c", 0.2378, 0.7979, 0.7497], ["O", "4c", 0.0773, 0.4998, 0.2438], ["O", "4c", 0.0803, 0.8278, 0.7485], ["O", "4c", 0.0831, 0.1004, 0.0993], ["O", "4c", 0.083, 0.2263, 0.6002], ["O", "4c", 0.0838, 0.2252, 0.9016], ["O", "4c", 0.0864, 0.1026, 0.4031], ["O", "4c", 0.1006, 0.415, 0.61], ["O", "4c", 0.1039, 0.4147, 0.8922], ["O", "4c", 0.1023, 0.9097, 0.1091], ["O", "4c", 0.1055, 0.9073, 0.3928], ["O", "4c", 0.1876, 0.539, 0.7502], ["O", "4c", 0.1835, 0.7838, 0.2473], ["O", "4c", 0.1895, 0.3362, 0.1089], ["O", "4c", 0.188, 0.3354, 0.392], ["O", "4c", 0.1889, 0.9888, 0.8917], ["O", "4c", 0.1972, 0.9887, 0.6077], ["O", "4c", 0.2514, 0.6189, 0.2497], ["O", "4c", 0.2478, 0.706, 0.7515]], "relaxed_in": "r²SCAN+U (U = 2.5 eV on Fe)", "starting_structure": "a calculated one from the Materials Project"}, "ground_state": {"method": "r²SCAN+U", "program": "dft", "energy_above_hull_meV_per_atom": 3, "band_gap_eV": 3.51, "magnetic_order": "ferromagnetic", "kind_of_order_is_decided_in_this_method": false}, "notes_on_the_results": {"notes": ["With 2% less and more volume (steps of 0.02 in ln V), and the shape and atoms relaxed, in the same magnetic order, the pressure changes by +2.74 and −2.56 GPa, which is a bulk modulus of 133 GPa. Each 1% of volume changes a by 0.30%, b by 0.30% and c by 0.41%, and the angles too.", "The r²SCAN+U gap changes by 0 meV when squeezed and by +2 meV when stretched, so dE/d ln V is 0.06 eV and dE/dP is −0.4 meV per GPa. The two sides differ, so that slope is rough.", "The least direct gap changes by 0 meV when squeezed and by +2 meV when stretched, so its dE/d ln V is 0.04 eV and its dE/dP is −0.3 meV per GPa. The two sides differ, so that slope is rough.", "The integral of the spin density's size, which is 0.07 μB per atom, changes by +0.07% when squeezed and by −0.06% when stretched, so d ln m/d ln V is −0.03. The net moment doesn't change.", "A slope of under 1 eV in the volume is within the method's error, so even its sign is unsure.", "The remaining notes are on the crystal's structure and ground state.", "The magnetic order is undecided, since the lowest states are too close to rank with confidence. The spins lie 9.4 Å or more apart and hardly couple, so they would be paramagnetic at all but the lowest temperatures."]}, "run_times": {"this_property": ["r²SCAN+U relaxation in a fixed cell, 7 runs (58 atoms, 60 k-points, spin-polarised): from 78 s (1 step) to 5.7 min (5 steps) on 16 vCPUs (AMD EPYC), summing to 29 min.", "r²SCAN+U single point with band energies, 3 runs (58 atoms, 60 k-points, spin-polarised): from 2.2 min (bands at 48 k-points) to 2.6 min (bands at 40 k-points) on 16 vCPUs (AMD EPYC), summing to 7.3 min.", "Together these used 9.7 vCPU-hours."]}}